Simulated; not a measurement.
{"formula": "Y2CoGe3", "space_group": "Pmm2", "property": "electric field gradients and quadrupole couplings", "method": {"name": "r²SCAN", "program": "dft", "known_error": "In our tests on 74 crystals, none a known magnet or with a U, 83 quadrupole couplings lay typically 10% from the measured ones, but small ones can be far off, and in four salts with nearly degenerate d orbitals Fe's Mössbauer splittings were mostly 1.6 to 3 times too large."}, "notes": ["The gradients are for atoms at rest. Vzz is the tensor's principal value of largest size. A coupling is the size of eQVzz/h, for the isotope's tabulated quadrupole moment Q (Stone, IAEA, INDC(NDS)-0833, 2021). A site's number counts its element's sites in the structure's order.", "The gradients are those of the magnetic state, whose order, uneven filling of the orbitals or slight distortion can give a site a gradient or an asymmetry that the structure's symmetry forbids. Where it makes a site's atoms differ, the largest is given. An NQR line leaves out the hyperfine field of that order, which would split it.", "The remaining notes are on the crystal's structure and ground state.", "r²SCAN puts the magnetic metals Cr, Fe and Co too low in energy beside many of their compounds, so one that has been made can seem unstable, most of all where that element is among its competing phases.", "r²SCAN can give a metal moments that are too large, or that the real one lacks, and can choose the wrong order."], "caution": "Some of these results are doubtful; see the notes after them.", "values": {"sites": {"Y1": {"Vzz_1e21_V_per_m2": 3.69, "asymmetry": 0.41}, "Y2": {"Vzz_1e21_V_per_m2": 1.45, "asymmetry": 0.26}, "Co": {"Vzz_1e21_V_per_m2": 9.22, "asymmetry": 0.65, "Vzz_axis": "along a", "isotope": "59Co", "quadrupole_coupling_size_MHz": 93.7, "highest_NQR_line_MHz": 19.2}, "Ge1": {"Vzz_1e21_V_per_m2": 9.93, "asymmetry": 0.12, "isotope": "73Ge", "quadrupole_coupling_size_MHz": 47.0, "highest_NQR_line_MHz": 7.83}, "Ge2": {"Vzz_1e21_V_per_m2": -13.5, "asymmetry": 0.73, "isotope": "73Ge", "quadrupole_coupling_size_MHz": 64.2, "highest_NQR_line_MHz": 10.2}, "Ge3": {"Vzz_1e21_V_per_m2": 8.22, "asymmetry": 0.85, "isotope": "73Ge", "quadrupole_coupling_size_MHz": 39.0, "highest_NQR_line_MHz": 6.1}}}, "structure": {"cell": {"a": 4.019, "b": 4.205, "c": 7.034}, "sites": [["Y", "1a", 0, 0, 0], ["Y", "1b", 0, 0.5, 0.4946], ["Co", "1c", 0.5, 0, 0.3078], ["Ge", "1c", 0.5, 0, 0.6363], ["Ge", "1d", 0.5, 0.5, 0.1809], ["Ge", "1d", 0.5, 0.5, 0.8284]], "relaxed_in": "r²SCAN", "starting_structure": "a calculated one from the Alexandria database"}, "ground_state": {"method": "r²SCAN", "program": "dft", "energy_above_hull_meV_per_atom": 86, "magnetic_order": "antiferromagnetic"}, "notes_on_the_results": {"notes": ["By Löwdin's projections, Co's d orbitals hold 7.91 electrons, and dxy + dx²−y² − (dxz + dyz)/2 − dz² is +0.15, with z along the axis of Vzz. These counts move charge from anions to cations, so they compare only between sites with like neighbours, and to about 0.03 electron. A positive imbalance makes Vzz more positive, but uneven p orbitals, which aren't counted, often outweigh it.", "At Y1, Y2, Ge1, Ge2 and Ge3, a coarser mesh of k-points may change the gradient by up to a quarter, or by 0.04 × 10²¹ V/m² where it is small.", "Where the asymmetry is near 1, Vzz's sign and axis say little.", "The remaining notes are on the crystal's structure and ground state.", "Against the structure on which the magnetic orders were first compared, the lowest one's relaxation shifts atoms by up to 0.06 Å."]}, "run_times": {"this_property": ["r²SCAN single point with electric field gradients, 2 runs (12 atoms, spin-polarised): 1.9 min (792 k-points) and 3.1 min (360 k-points) on 16 vCPUs.", "r²SCAN single point (12 atoms, 360 k-points, spin-polarised): 3.5 min on 16 vCPUs (Intel Xeon).", "Together these used 2.3 vCPU-hours."]}}